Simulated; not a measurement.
{"material": "amorphous Si₅₄H₄₆ at 1.704 g/cm³", "family": "covalent amorphous films", "design": {"base": "Si", "second": "H", "second_percent": 46, "third": null, "third_percent": 0, "fourth": null, "fourth_percent": 0, "packing": 83}, "nominal_atomic_percent": {"H": 46.0, "Si": 54.0}, "method": "Learned potentials (NEPs) cooled 6 melts of about 148 atoms (starting temperature 2200 to 2500 K) at 5.1 to 21 K/ps, at the design's density. Of several coolings of each, the amorphous one of lowest energy was annealed by the learned potential PET-MAD. The amorphous ones were 6 from NEP89. r²SCAN+rVV10 then relaxed each glass's atoms at 0 K. Springs hindered gas molecules from forming while it was hot, and where there is Si they also hinder any O from bonding to C or H. The density is an input. So fast a quench leaves far more dangling bonds than a real film has, and the composition may really crystallise or unmix. VASP then calculated the cells in r²SCAN+rVV10 at one k-point, without spin. A cell counts as relaxed if no force is over 0.15 eV/Å. A learned potential proposes how the ions follow a strain or a field, and directions in which it slides are pinned. That can leave one cell's modulus a fifth too high. The moduli are Voigt's averages, an upper bound. Neighbours are counted within 0.4 Å of the sum of their covalent radii but not across four-membered rings, and their means are over the atoms other than hydrogen. The mean bond length averages each kind of bond's median, and leaves out bonds to hydrogen. The formation energy is from the elements' crystals and molecules, whose runs had their own cutoff and k-meshes, with no correction. The electrons' responses are plain r²SCAN's. The spectrum is of independent electrons on a finer mesh, with the empty bands raised by HSE06's shift. The index is at 633 nm, from ε∞ in a finite field, with that spectrum's dispersion. A defect's absorption can pull a cell's index below √ε∞.", "check_against_measurements": {"summary": "Against measurements on deposited films, at their measured densities, this method's mean error, and its root-mean-square error in a change, were: Young's modulus 15% high and 31% (9 cases, and 4 with no value); index 31% high and 76% (10 cases, and 7 with no value); dielectric constant κ 4% low and 23% (13 cases, and 1 with no value). Over amorphous materials of all sorts, they were 1% high and 2% for 50 bond lengths, and 1% high and 13% for 53 coordination numbers. The index did no better than predicting no change. No formation energy or thermal conductivity was compared.", "properties": {"Young's modulus": {"bar": "missed, with an error in a change of 31%, against a bar of 22% and 143% for predicting no change", "least_change_taken_as_resolved": "37%"}, "dielectric constant κ": {"bar": "missed, with an error in a change of 23%, against a bar of 15% and 40% for predicting no change", "least_change_taken_as_resolved": "27%"}, "mean bond length": {"bar": "missed, with an error in a change of 2.7% among films, against a bar of 2% and 22% for predicting no change", "least_change_taken_as_resolved": "4%"}, "mean coordination number": {"bar": "missed, with an error in a change of 13% (15% among films), against a bar of 10% and 69% for predicting no change", "least_change_taken_as_resolved": "17%"}}, "failed": {"refractive index": "an error in a change of 76%, against a bar of 3.5% and 18% for predicting no change"}}, "caution": "Some of these results are doubtful; see the notes after them.", "density_g_per_cm3": {"mean": 1.704, "standard_error": 0.0, "cells": 6}, "youngs_modulus_gpa": {"mean": 40.542, "standard_error": 0.668, "cells": 6}, "refractive_index": {"mean": 2.842, "standard_error": 0.027, "cells": 3}, "static_dielectric_constant": {"mean": 8.792, "standard_error": 0.477, "cells": 3}, "mean_coordination": {"mean": 3.983, "standard_error": 0.006, "cells": 6}, "mean_bond_length_angstrom": {"mean": 2.348, "standard_error": 0.002, "cells": 6}, "formation_energy_ev_per_atom": {"mean": 0.155, "standard_error": 0.005, "cells": 6}, "pressure_gpa": {"mean": 0.326, "standard_error": 0.118, "cells": 6}, "reuss_lower_bound_on_youngs_modulus_gpa": 37.245, "neighbours": {"H": {"Si": {"number": 1.01, "median_distance_angstrom": 1.49}}, "Si": {"H": {"number": 0.86, "median_distance_angstrom": 1.49}, "Si": {"number": 3.123, "median_distance_angstrom": 2.348}}}, "notes_on_the_results": {"remarks": ["Cell 2 gave no response to a field. Its gap in r²SCAN is under 0.25 eV, which is too narrow for a finite field.", "Cell 3's response to a field is kept, but is doubtful. Its gap in r²SCAN is under 0.25 eV on the spectrum's finer mesh, and defect levels often inflate such a cell's ε∞, which here is 7.6.", "Where a cell's gap on that mesh is over 0.25 eV, ε∞ is 6.8, 7.7.", "HSE06's highest filled and lowest empty levels at Γ, which may be a defect's, lie 0.84, 0.18, 0.46, 0.89 eV apart in the cells. It puts the six levels on each side of the gap 0.43 eV further apart, on average, than r²SCAN does.", "The cells' own indices are 2.855, 2.789, 2.882.", "These cells' mean spectrum absorbs at the index's wavelength (α is about 20,000 cm⁻¹), so that figure is the real part."]}, "run_times": ["melt and quenches on learned NEPs in LAMMPS, and an anneal on PET-MAD-S 1.6, 6 runs (147 to 148 atoms): 4,456 to 7,806 s each on 4 vCPUs (AMD EPYC, Intel Xeon).", "r²SCAN+rVV10 relaxation in VASP, 6 runs (147 to 148 atoms): 428 to 854 s each on 16 vCPUs (AMD EPYC, Intel Xeon).", "r²SCAN response to a field in VASP, 3 runs (147 to 148 atoms): 809 to 2,265 s each on 16 vCPUs (AMD EPYC, Intel Xeon).", "r²SCAN+rVV10 force constants in VASP, 3 runs (147 to 148 atoms): 409 to 632 s each on 16 vCPUs (AMD EPYC, Intel Xeon).", "r²SCAN+rVV10 elastic constants in VASP, 6 runs (147 to 148 atoms): 664 to 1,122 s each on 16 vCPUs (AMD EPYC, Intel Xeon).", "HSE06 levels in VASP, 4 runs (147 to 148 atoms): 75 to 595 s each on 16 vCPUs (AMD EPYC, Intel Xeon).", "r²SCAN optical spectrum in VASP, 4 runs (147 to 148 atoms): 361 to 608 s each on 16 vCPUs (AMD EPYC).", "r²SCAN response to a field in VASP, with no result: 84 s on 16 vCPUs (AMD EPYC)."]}